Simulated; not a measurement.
{"material": "amorphous SiO₂/largely crystalline HfO₂ with an oxide layer of 75% Y and 25% Sr", "family": "dipole layers between amorphous silica and largely crystalline hafnia", "design": {"dopant": "Sr", "codopant": "Y", "share": 75}, "added_cations_1e14_per_cm2": {"Sr": 1.81, "Y": 5.44}, "method": "Learned potentials made this structure. NEP89 quenched the two films, and PET-MAD relaxed them, and then, with every mass set to 25 u, melted the middle of the stack at 5000 K, held it at 3200 K for 4.5 ps, cooled it to 1400 K in 9 ps and then to 100 K, and relaxed it. r²SCAN at 500 eV (PAW, Γ point, dipole correction) then relaxed it for up to 12 steps, towards 0.12 eV/Å. Atoms tagged 0 stayed where the potentials put them, and those tagged 2 moved as one body. The undoped stacks' and crystalline oxides' values were calculated beforehand in the DFT code, with the same PAW files. A threshold shift is the vacuum step of a blank, which is the same stack with a layer of HfO₂, less this stack's.", "check_against_measurements": "This method missed its check: for six elements, differences between mean shifts were 0.32 V off, where 0.25 was allowed and predicting no change gives 0.44. That supports a large change's direction, and not its size. The other quantities are unchecked. Measured with Sr alone, in other stacks: the most negative of five caps of unknown dose (Kirsch et al., Applied Physics Letters, 2008), whose shifts were 0.25 to 0.6 V in size (Sivasubramani et al., VLSI Symposium 2007). Measured with Y alone, in other stacks: −0.14 V for 0.1 nm of its oxide, and −0.22 V for 0.7 nm (Zheng et al., IEEE Transactions on Electron Devices, 2022).", "limits": "There is no silicon channel, gate metal or fixed charge, and the layer was put at the interface by hand. The potentials have no explicit long-range electrostatics. PET-MAD's energies favour large dipoles more than r²SCAN's do, so it probably exaggerates differences between layers. The slab's free faces can set its gap. The melt's height is fixed by an assumed volume for each oxide, which the added thickness mostly repeats.", "note": "This is one small glass. Its step scatters from glass to glass by 0.6 to 1.2 V, depending on the layer, so only the mean of many is a prediction. A state's shares are as the DFT code divides it among the atoms, and another division would give other shares.", "zero_of_the_shifts": "The blank only adds HfO₂ to HfO₂, which should shift nothing, yet its vacuum step lies 0.26 ± 0.05 V from that of the stack with no layer, for an unknown cause. So the zero of these shifts is unsure by about that much, and those from the blank were mostly more negative than the measured ones.", "threshold_shift_of_all_cells_V": {"mean": -0.587, "standard_error": 0.08, "cells": 128, "mean_from_the_stack_with_no_layer": -0.322}, "r2SCAN": {"vacuum_step_hafnia_less_silica_eV": -0.359, "slab_gap_eV": 4.181, "highest_filled_state_shares": {"O": 0.94, "Si": 0.0, "Hf": 0.04, "Y": 0.01, "Sr": 0.01}, "lowest_empty_state_shares": {"O": 0.39, "Si": 0.0, "Hf": 0.61, "Y": 0.0, "Sr": 0.0}, "threshold_shift_V": -0.375, "largest_force_left_eV_per_angstrom": 1.088, "dopants": {"Sr": {"effective_coordination_number": 4.49, "oxygen_bond_angstrom": 2.533, "share_of_its_oxygens_on_Si": 0.7, "share_of_its_oxygens_on_Hf": 0.3}, "Y": {"effective_coordination_number": 5.29, "oxygen_bond_angstrom": 2.268, "share_of_its_oxygens_on_Si": 0.62, "share_of_its_oxygens_on_Hf": 0.52}}, "Si_O_Si_bridges": 38, "oxygens_on_one_Si": 20, "O_O_bonds": 0}, "structure_from_the_learned_potentials": {"cell_angstrom": [10.5, 10.5, 29.0], "elements": "O O Si O O O O O O O Si O O O Si Si O O Si Si O O Si Si O O Si O Si Si O Si Si Si Si Si O Si Si O Si O Si O O O O O Si O O O O O O Si O O O O O O O Si O O Si O O O O O O Hf Hf Hf O O O Hf O O O O O Hf O O O Hf Hf Hf O O O Hf O O O O O Hf O O O O O O O Hf O O O O Hf O Hf O O Hf Hf O O O Hf O O O O O Hf O Hf Hf Hf Hf O Hf O O O Hf O Hf O Y O O Y Y O O O Sr O O O Y Sr Y Y O O", "tags": "1010001011010010111101101000001110001111111110101111000010000010000101112211222121112211111212222121121221212212111112122111222222211112111222211111111111111111111", "positions_angstrom": [[8.341, 8.955, 10.004], [10.096, 2.97, 6.12], [1.155, 9.709, 11.387], [10.276, 7.886, 8.243], [8.275, 9.634, 7.6], [0.673, 5.413, 7.361], [8.253, 4.627, 10.438], [6.567, 9.819, 5.455], [1.184, 6.256, 9.801], [1.256, 0.3, 12.546], [7.968, 6.648, 6.469], [3.854, 6.607, 14.085], [10.433, 0.871, 7.664], [6.603, 4.826, 8.461], [3.684, 7.813, 15.118], [10.237, 1.318, 6.11], [6.211, 0.694, 11.531], [7.653, 2.612, 12.659], [10.055, 5.765, 16.158], [2.285, 5.439, 10.739], [8.426, 7.992, 5.613], [3.235, 1.987, 11.178], [6.345, 3.638, 12.741], [3.906, 7.888, 8.019], [3.526, 6.492, 10.924], [9.047, 0.356, 5.485], [1.273, 0.52, 8.495], [5.052, 3.951, 6.639], [8.095, 9.594, 5.987], [8.754, 8.41, 8.551], [5.886, 3.923, 11.162], [3.793, 8.068, 10.961], [3.095, 2.658, 9.74], [2.573, 0.771, 5.955], [4.541, 2.48, 7.09], [5.128, 10.182, 6.12], [2.476, 8.814, 11.449], [7.678, 1.381, 11.614], [8.839, 9.076, 11.63], [10.411, 8.718, 11.638], [6.696, 5.031, 10.17], [4.961, 8.661, 11.855], [5.224, 2.591, 15.304], [2.82, 4.247, 9.761], [1.81, 0.804, 19.68], [2.347, 10.496, 7.391], [6.609, 4.992, 13.539], [4.578, 6.407, 7.87], [9.066, 3.298, 10.012], [10.237, 2.913, 10.989], [6.343, 6.475, 10.716], [8.008, 1.968, 10.077], [7.896, 7.128, 8.038], [5.435, 1.147, 6.802], [3.135, 2.264, 6.294], [9.962, 4.317, 7.082], [8.727, 0.185, 11.946], [4.354, 2.448, 8.696], [2.32, 7.533, 7.78], [6.473, 6.124, 6.112], [8.878, 5.3, 6.359], [1.109, 0.936, 5.274], [4.169, 8.624, 9.43], [0.96, 6.769, 8.255], [9.624, 3.639, 8.529], [4.681, 8.892, 7.005], [5.628, 5.337, 7.262], [1.839, 1.963, 8.965], [3.78, 10.468, 5.196], [8.079, 8.092, 12.562], [5.237, 2.695, 13.608], [1.01, 10.142, 9.794], [5.847, 5.84, 21.794], [7.102, 2.338, 23.375], [0.478, 2.397, 19.714], [5.715, 2.364, 19.626], [8.57, 5.843, 21.98], [5.848, 2.339, 21.793], [5.81, 0.59, 23.75], [3.698, 7.584, 18.021], [5.808, 7.595, 23.749], [10.183, 9.276, 17.897], [4.194, 2.332, 18.271], [10.337, 6.199, 17.783], [0.555, 4.091, 23.741], [9.686, 7.591, 22.268], [2.499, 6.183, 18.864], [7.459, 6.277, 18.518], [10.023, 2.346, 18.024], [3.191, 0.518, 18.292], [8.712, 7.745, 17.936], [7.104, 9.337, 23.375], [6.827, 3.847, 18.887], [3.322, 2.342, 21.989], [5.851, 9.336, 21.792], [9.685, 4.091, 22.267], [0.556, 0.59, 23.742], [10.272, 7.555, 20.046], [8.572, 9.34, 21.981], [4.622, 4.131, 20.19], [0.606, 6.176, 15.052], [4.434, 7.594, 22.279], [6.638, 2.884, 16.003], [8.252, 7.589, 23.798], [2.997, 4.091, 23.801], [4.974, 7.611, 19.881], [5.809, 4.093, 23.75], [1.985, 1.073, 16.836], [8.25, 4.091, 23.794], [1.847, 9.34, 23.375], [9.933, 4.154, 20.191], [0.555, 7.591, 23.742], [1.285, 2.958, 14.355], [7.762, 8.77, 19.395], [5.919, 5.655, 19.601], [9.874, 0.917, 15.826], [0.501, 2.505, 16.157], [0.598, 5.835, 21.785], [1.764, 4.217, 16.705], [1.848, 5.839, 23.374], [7.104, 5.841, 23.375], [3.384, 9.29, 14.525], [6.887, 0.847, 18.971], [1.906, 4.803, 12.174], [9.685, 0.592, 22.269], [3.32, 9.343, 21.989], [2.996, 0.592, 23.804], [3.321, 5.842, 21.988], [0.595, 2.339, 21.787], [8.251, 0.59, 23.796], [4.436, 0.592, 22.28], [9.826, 0.533, 20.1], [5.92, 9.627, 15.992], [0.646, 9.453, 19.658], [6.02, 9.541, 19.656], [4.437, 4.093, 22.278], [4.782, 5.673, 17.903], [3.294, 4.19, 17.909], [4.8, 9.613, 17.934], [0.597, 9.336, 21.787], [8.568, 2.34, 21.981], [1.849, 2.34, 23.373], [2.994, 7.591, 23.802], [0.689, 5.681, 19.574], [4.6, 0.56, 20.19], [8.803, 0.542, 17.77], [1.858, 3.794, 19.354], [2.575, 7.587, 16.316], [1.311, 2.493, 12.259], [7.445, 4.647, 16.807], [6.133, 9.273, 14.119], [4.095, 3.646, 15.835], [5.003, 0.94, 15.45], [0.964, 9.639, 15.274], [7.667, 9.272, 16.81], [5.01, 7.813, 16.161], [2.429, 9.024, 18.784], [4.729, 0.057, 13.124], [6.119, 10.465, 9.366], [2.336, 4.943, 14.544], [6.262, 7.079, 12.848], [9.551, 4.199, 16.146], [8.614, 6.61, 16.125]]}, "structure_after_r2SCAN": {"cell_angstrom": [10.5, 10.5, 29.0], "elements": "O O Si O O O O O O O Si O O O Si Si O O Si Si O O Si Si O O Si O Si Si O Si Si Si Si Si O Si Si O Si O Si O O O O O Si O O O O O O Si O O O O O O O Si O O Si O O O O O O Hf Hf Hf O O O Hf O O O O O Hf O O O Hf Hf Hf O O O Hf O O O O O Hf O O O O O O O Hf O O O O Hf O Hf O O Hf Hf O O O Hf O O O O O Hf O Hf Hf Hf Hf O Hf O O O Hf O Hf O Y O O Y Y O O O Sr O O O Y Sr Y Y O O", "tags": "1010001011010010111101101000001110001111111110101111000010000010000101112211222121112211111212222121121221212212111112122111222222211112111222211111111111111111111", "positions_angstrom": [[8.424, 8.894, 10.034], [10.096, 2.97, 6.12], [1.121, 9.813, 11.39], [10.276, 7.886, 8.243], [8.275, 9.634, 7.6], [0.673, 5.413, 7.361], [8.293, 4.897, 10.388], [6.567, 9.819, 5.455], [1.18, 6.312, 9.801], [1.415, 0.541, 12.378], [7.968, 6.648, 6.469], [4.022, 7.023, 13.47], [10.433, 0.871, 7.664], [6.603, 4.826, 8.461], [3.906, 8.183, 14.596], [10.237, 1.318, 6.11], [5.961, 1.079, 11.101], [7.508, 2.75, 12.585], [9.997, 6.287, 15.655], [2.362, 5.54, 10.633], [8.426, 7.992, 5.613], [3.322, 2.169, 11.2], [6.313, 3.835, 12.79], [3.906, 7.888, 8.019], [3.626, 6.581, 10.732], [9.047, 0.356, 5.485], [1.273, 0.52, 8.495], [5.052, 3.951, 6.639], [8.095, 9.594, 5.987], [8.754, 8.41, 8.551], [5.885, 4.36, 11.264], [3.701, 8.177, 10.958], [3.129, 2.705, 9.707], [2.573, 0.771, 5.955], [4.541, 2.48, 7.09], [5.128, 10.182, 6.12], [2.316, 8.73, 11.519], [7.449, 1.605, 11.436], [8.717, 9.256, 11.67], [10.296, 9.034, 11.895], [6.738, 5.237, 10.089], [4.939, 8.904, 11.681], [5.124, 2.96, 15.27], [2.797, 4.289, 9.68], [1.889, 1.328, 19.022], [2.347, 10.496, 7.391], [6.656, 5.134, 13.701], [4.578, 6.407, 7.87], [9.055, 3.506, 10.026], [10.202, 3.202, 11.05], [6.396, 6.752, 10.458], [7.978, 2.275, 10.03], [7.896, 7.128, 8.038], [5.435, 1.147, 6.802], [3.135, 2.264, 6.294], [9.962, 4.317, 7.082], [8.438, 0.345, 11.736], [4.354, 2.448, 8.696], [2.32, 7.533, 7.78], [6.473, 6.124, 6.112], [8.878, 5.3, 6.359], [1.109, 0.936, 5.274], [3.978, 8.719, 9.398], [0.96, 6.769, 8.255], [9.624, 3.639, 8.529], [4.681, 8.892, 7.005], [5.628, 5.337, 7.262], [1.842, 1.928, 9.069], [3.78, 10.468, 5.196], [7.835, 8.345, 12.578], [5.097, 2.963, 13.552], [0.986, 10.093, 9.772], [5.919, 6.381, 21.266], [7.174, 2.879, 22.847], [0.592, 2.911, 19.218], [5.722, 2.882, 19.11], [8.642, 6.383, 21.452], [5.92, 2.88, 21.265], [5.882, 1.13, 23.222], [3.745, 8.053, 17.624], [5.88, 8.136, 23.222], [10.192, 9.828, 17.364], [4.087, 2.897, 17.917], [10.334, 6.772, 17.242], [0.627, 4.632, 23.214], [9.758, 8.131, 21.74], [2.516, 6.765, 18.481], [7.522, 6.768, 17.932], [10.026, 2.886, 17.592], [3.284, 1.032, 17.552], [8.698, 8.292, 17.368], [7.176, 9.878, 22.847], [6.816, 4.366, 18.327], [3.394, 2.882, 21.462], [5.922, 9.876, 21.264], [9.757, 4.631, 21.739], [0.628, 1.131, 23.214], [10.322, 8.111, 19.534], [8.644, 9.88, 21.454], [4.674, 4.702, 19.667], [0.616, 6.657, 14.596], [4.506, 8.134, 21.752], [6.646, 3.051, 15.801], [8.324, 8.129, 23.27], [3.069, 4.631, 23.274], [4.997, 8.127, 19.434], [5.881, 4.634, 23.222], [1.874, 1.532, 16.3], [8.321, 4.631, 23.266], [1.919, 9.88, 22.847], [9.945, 4.682, 19.671], [0.627, 8.131, 23.214], [1.498, 3.434, 14.126], [7.777, 9.286, 18.85], [6.052, 6.178, 19.098], [9.821, 1.494, 15.314], [0.443, 3.035, 15.762], [0.67, 6.375, 21.258], [1.762, 4.713, 16.438], [1.92, 6.379, 22.846], [7.176, 6.381, 22.847], [3.423, 9.673, 14.189], [6.857, 1.353, 18.414], [2.023, 5.015, 12.091], [9.757, 1.132, 21.741], [3.392, 9.884, 21.461], [3.068, 1.132, 23.276], [3.392, 6.383, 21.46], [0.667, 2.879, 21.26], [8.323, 1.13, 23.269], [4.508, 1.132, 21.753], [9.894, 1.064, 19.584], [5.965, 10.248, 15.531], [0.705, 10.012, 19.096], [6.034, 10.046, 19.156], [4.508, 4.634, 21.75], [4.863, 6.262, 17.456], [3.329, 4.795, 17.627], [4.845, 9.945, 17.422], [0.669, 9.876, 21.259], [8.64, 2.88, 21.453], [1.921, 2.881, 22.846], [3.066, 8.131, 23.275], [0.647, 6.216, 19.065], [4.656, 1.064, 19.667], [8.776, 1.112, 17.294], [1.903, 4.4, 19.052], [2.963, 7.596, 15.79], [1.35, 2.796, 12.168], [7.29, 5.134, 16.14], [6.209, 10.781, 13.703], [4.24, 4.279, 15.64], [4.579, 1.462, 15.728], [0.9, 10.136, 14.988], [7.736, 9.835, 16.262], [5.396, 8.321, 15.304], [2.4, 9.559, 18.026], [4.418, 0.631, 12.666], [6.156, 9.888, 9.59], [2.419, 5.465, 14.348], [6.174, 7.071, 12.615], [9.486, 4.722, 15.645], [8.582, 7.136, 15.55]]}, "run_times": ["melt and quench of 2 cells with the learned potential PET-MAD, 64 runs (163 atoms): 2,223 to 6,086 s each on 4 vCPUs (AMD EPYC, Intel Xeon).", "r²SCAN relaxation, 128 runs (163 atoms): 107 to 1,267 s each on 16 vCPUs (AMD EPYC, Intel Xeon).", "HSE06 single point, 4 runs (163 atoms): 440 to 743 s each on 16 vCPUs (AMD EPYC)."]}